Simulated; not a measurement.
{"formula": "Th3Sb4", "space_group": "I-43d", "property": "orbital make-up of the electronic states", "method": {"name": "r²SCAN+rVV10, with Löwdin's projections of the states", "program": "our DFT code", "known_error": "In our tests on 61 crystals, our DFT code and VASP agreed within 0.05 eV on a centre and 1 point on a share nine times in ten, but another choice of orbitals often changes a share by 10 to 60% of itself, and typically moves a centre by 0.1 eV, or by 0.3 for an early metal's d and 0.7 for a metal's p."}, "notes": ["Our DFT code projects the states on free atoms' orbitals, made orthogonal by Löwdin's method, and our own script averages over energy, so counts and shares are approximate.", "A shell's centre is the mean energy of the middle 80% of its filled states, over all its element's atoms, and its marks are the means around their 10% and 90% points. Its count includes its share of the bonds, so a formally empty shell has one too.", "Energies are from the valence-band top, and states are counted down to −12 eV, or −17 for Th 6d, Sb 5s and Sb 5p. A shell may have gaps between its marks, so its centre is a mean and needn't be a level. Weight in a distant band can pull a mark far out, and the centre too.", "The shares of the highest filled and the lowest empty state are means over any states that are degenerate with them. Those within 0.3 eV can differ, since a flatter band nearby can outweigh that state.", "In reality the 5f states of Th are much changed by spin–orbit coupling and by correlation, which are left out, so their figures are only a rough guide.", "The rest of the states lies in shells that aren't named, such as most elements' outer s, or in no orbital, as between the atoms. Most metals' empty p shells aren't projected on, so their neighbours' counts and shares take in part of that weight.", "The d shell of Th is wide enough to take in part of the neighbours' states, so its weight in the filled states can be too high.", "The f shell of Th is empty in the free atom, so its count is mixed in from other states, and its weight in the filled states depends much on the projection.", "r²SCAN puts the empty f levels of Th too low, so their share of the lowest empty states can be too high.", "The remaining notes are on the crystal's structure and ground state.", "The ground state's two gaps alone don't show whether spin–orbit coupling has inverted the bands.", "With spin–orbit coupling a gap in r²SCAN+rVV10 is usually too narrow, unless the bands are inverted, so it needn't be nearer the real one than the gap without."], "caution": "The crystal's structure or ground state is in some doubt; see the notes after the results.", "values": {"filled_shells": {"Th 6d": {"electrons_per_atom": 2.7, "centre_eV": null, "lower_mark_eV": null, "upper_mark_eV": -0.8}, "Th 5f": {"electrons_per_atom": 0.5, "centre_eV": -1.31, "lower_mark_eV": -4.4, "upper_mark_eV": -0.2}, "Sb 5s": {"electrons_per_atom": 1.5, "centre_eV": -9.0, "lower_mark_eV": -9.8, "upper_mark_eV": -6.9}, "Sb 5p": {"electrons_per_atom": 3.5, "centre_eV": -2.29, "lower_mark_eV": -4.0, "upper_mark_eV": -0.6}}, "shares_within_0.3_eV_of_the_valence_band_top_percent": {"Sb 5p": 54, "Th 5f": 22, "Th 6d": 20, "Sb 5s": 1, "the rest": 3}, "shares_within_0.3_eV_of_the_conduction_band_bottom_percent": {"Th 6d": 66, "Th 5f": 21, "Sb 5p": 7, "the rest": 5}, "shares_of_the_highest_filled_state_percent": {"Sb 5p": 57, "Th 5f": 28, "Th 6d": 11, "Sb 5s": 1, "the rest": 3}, "shares_of_the_lowest_empty_state_percent": {"Th 6d": 76, "Th 5f": 15, "Sb 5p": 4, "the rest": 5}}, "structure": {"cell": {"a": 9.423}, "sites": [["Th", "12a", 0.375, 0, 0.25], ["Sb", "16c", 0.0794, 0.0794, 0.0794]], "relaxed_in": "r²SCAN+rVV10", "starting_structure": "a measured one from the Crystallography Open Database"}, "ground_state": {"method": "r²SCAN+rVV10", "program": "our DFT code", "energy_above_hull_meV_per_atom": 0, "magnetic_order": "none"}, "notes_on_the_results": {"notes": ["Part of Th 6d lies far down, among the s bands, which pull its lower mark down to −8.1 eV, and can pull its centre too, which comes out at −2.71 eV, so neither is given as a value.", "These states are calculated without spin–orbit coupling, which would split Sb 5p, Th 5f and Th 6d, and could mix or swap the make-up of the band edges.", "The remaining notes are on the crystal's structure and ground state.", "In r²SCAN+rVV10, a gap as narrow as this crystal's is often half the real one, or less."]}, "run_times": {"this_property": ["Our DFT code, r²SCAN+rVV10 single point with density of states (14 atoms, 5×5×5 k-mesh, 9×9×9 k-mesh for the density of states): 51 s on 16 vCPUs (AMD EPYC)."]}}